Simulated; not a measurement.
{"formula": "SmCuSi", "space_group": "P6_3/mmc", "property": "orbital make-up of the electronic states", "method": {"name": "r²SCAN, with Löwdin's projections of the states", "program": "our DFT code", "known_error": "In our tests on 61 crystals, our DFT code and VASP agreed within 0.05 eV on a centre and 1 point on a share nine times in ten, but another choice of orbitals often changes a share by 10 to 60% of itself, and typically moves a centre by 0.1 eV, or by 0.3 for an early metal's d and 0.7 for a metal's p."}, "notes": ["Our DFT code projects the states on free atoms' orbitals, made orthogonal by Löwdin's method, and our own script averages over energy, so counts and shares are approximate.", "A shell's centre is the mean energy of the middle 80% of its filled states, over all its element's atoms, and its marks are the means around their 10% and 90% points. Its count includes its share of the bonds, so a formally empty shell has one too.", "Energies are from the Fermi level, and states are counted down to −12 eV, or −17 for Sm 5d and Si 3p. A shell may have gaps between its marks, so its centre is a mean and needn't be a level. Weight in a distant band can pull a mark far out, and the centre too.", "Densities of states are of both spins, and are converged to about 5%, except beside narrow peaks and in dips. Those at the Fermi level are averaged over about 0.1 eV, so beside a steep edge they take in its tail.", "The rest of the states lies in shells that aren't named, such as most elements' outer s, or in no orbital, as between the atoms. Most metals' empty p shells aren't projected on, so their neighbours' counts and shares take in part of that weight.", "The d shell of Sm is wide enough to take in part of the neighbours' states, so its weight in the filled states and at the Fermi level can be too high.", "The remaining notes are on the crystal's structure and ground state.", "Sm is calculated as trivalent, with its 4f electrons held in the core, so their moment and levels are left out. Its PAW file is pslibrary's, regenerated with an added f projector that was set by agreement with VASP."], "caution": "The crystal's structure or ground state is in some doubt; see the notes after the results.", "values": {"filled_shells": {"Sm 5d": {"electrons_per_atom": 2.1, "centre_eV": -2.57, "lower_mark_eV": -6.9, "upper_mark_eV": -0.6}, "Cu 3d": {"electrons_per_atom": 9.7, "centre_eV": -3.49, "lower_mark_eV": -4.2, "upper_mark_eV": -2.6}, "Si 3p": {"electrons_per_atom": 3.4, "centre_eV": -2.41, "lower_mark_eV": -4.7, "upper_mark_eV": -0.8}}, "states_at_the_fermi_level_per_eV_per_atom": 0.45, "mean_states_per_eV_per_atom_in_ranges_from_the_fermi_level": {"−1.5 to 0 eV": 0.6, "−0.3 to 0 eV": 0.21, "0 to 0.3 eV": 0.75, "0 to 1.5 eV": 0.43}, "shares_at_the_fermi_level_percent": {"Sm 5d": 66, "Si 3p": 15, "Cu 3d": 6, "the rest": 14}, "states_at_the_fermi_level_per_eV_per_atom_of_its_element": {"Sm 5d": 0.89, "Cu 3d": 0.078, "Si 3p": 0.2}}, "structure": {"cell": {"a": 4.138, "c": 7.915}, "sites": [["Sm", "2a", 0, 0, 0], ["Cu", "2c", "1/3", "2/3", 0.25], ["Si", "2d", "1/3", "2/3", 0.75]], "relaxed_in": "r²SCAN", "starting_structure": "a measured one from the Crystallography Open Database"}, "ground_state": {"method": "r²SCAN", "program": "our DFT code", "energy_above_hull_meV_per_atom": 0, "magnetic_order_without_4f_moments": "none"}, "notes_on_the_results": {"notes": ["Within 1.5 eV of the Fermi level the density of states, per eV and atom and averaged over about 0.1 eV, is highest (1.50) at −0.90 eV. It stays above half of that from −1.13 to −0.78 eV. Within 1.5 eV of the Fermi level it is lowest (0.15) at +1.45 eV.", "The remaining notes are on the crystal's structure and ground state.", "Learned potentials relaxed some other structures of this formula and put them higher, and DFT didn't calculate them, so one may still be lower."]}, "run_times": {"this_property": ["Our DFT code, r²SCAN single point with density of states (6 atoms, 500 k-points, 2,916-point k-mesh for the density of states): 26 s on 4 vCPUs (AMD EPYC)."]}}